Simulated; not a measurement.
{"formula": "Sr2AgZn6Al", "space_group": "C2/m", "property": "relaxed structure and formation energy", "method": {"name": "r²SCAN", "program": "dft", "known_error": "On alloys and other crystals with few anions or none in our tests, it missed measured formation enthalpies by 0.05 eV per atom and volumes by 1.5% on average. Its competing phases and elements may have used any of our builds. Put on one zero, their energies agreed within 0.13 meV per atom in nine of ten, but about one magnetic run in fifty ended in another state."}, "notes": ["A learned potential took the relaxation's first steps, and DFT finished it. No distortion of lower symmetry was looked for, except any that an order of spins or orbitals brings, so the crystal may be unstable against one.", "The hull is built from a list of measured and predicted phases of these elements, in the same method. Most of those were relaxed by a learned potential and then loosely by DFT, which in a few left the potential's cell as it was.", "In our tests the cohesive energies of 22 transition metals missed by 0.4 eV per atom on average, and a compound carries its elements' errors in proportion.", "The states at the Fermi level are averaged over about 0.1 eV.", "A label such as Zn1 counts that element's sites, in the structure's order.", "The formation energy is relative to fcc Sr (ferromagnetic in r²SCAN, unlike the real metal; the moments lower that metal by about 8 meV per Sr atom), fcc Ag, hcp Zn and fcc Al.", "Our list of phases has no other structure of this formula, so none was compared."], "structure": {"cell": {"a": 12.951, "b": 5.122, "c": 9.006, "beta": 133.59}, "sites": [["Sr", "4i", 0.2523, 0, 0.8056], ["Ag", "2a", 0, 0, 0], ["Zn", "4i", 0.2506, 0, 0.4227], ["Zn", "8j", 0.0242, 0.2483, 0.278], ["Al", "2d", 0, 0.5, 0.5]], "relaxed_in": "r²SCAN", "before_relaxation": {"source": "a calculated one from the Alexandria database", "space_group": "C2/m", "cell": {"a": 13.132, "b": 5.161, "c": 9.185, "beta": 134.09}, "sites": [["Sr", "4i", 0.2524, 0, 0.8021], ["Ag", "2a", 0, 0, 0], ["Zn", "4i", 0.2504, 0, 0.423], ["Zn", "8j", 0.0174, 0.2477, 0.2723], ["Al", "2d", 0, 0.5, 0.5]]}}, "values": {"formation_energy_eV_per_atom": -0.19, "energy_above_hull_meV_per_atom": 91, "cohesive_energy_eV_per_atom": 2.08, "band_gap_eV": 0.0, "states_at_fermi_level_per_eV_per_atom": 0.45, "unenhanced_sommerfeld_coefficient_mJ_per_K2_per_mol_of_atoms": 1.07, "density_g_per_cm3": 5.39, "volume_Å3_per_atom": 21.63, "magnetic_order": "none", "dimensions_of_bonding": 3, "is_polar": false, "nearest_neighbours_Å": {"Zn–Zn": 2.54, "Zn–Al": 2.57, "Ag–Zn": 2.63, "Sr–Zn": 3.27}, "neighbours": {"Sr": "11 Zn at 3.27 to 3.69 Å, 2 Ag at 3.49 Å and 2 Al at 3.52 Å", "Ag": "6 Zn (4 at 2.63 and 2 at 2.83 Å) and 4 Sr at 3.49 Å", "Zn1": "6 Zn (2 at 2.57, 2 at 2.58 and 2 at 2.92 Å), 1 Al at 2.80 Å, 1 Ag at 2.83 Å and 3 Sr (2 at 3.27 and 1 at 3.43 Å)", "Zn2": "4 Zn (1 at 2.54, 1 at 2.57 and 2 at 2.58 Å), 1 Al at 2.57 Å, 1 Ag at 2.63 Å and 4 Sr at 3.36 to 3.69 Å", "Al": "6 Zn (4 at 2.57 and 2 at 2.80 Å) and 4 Sr at 3.52 Å"}, "lowest_mixture_of_other_formulas": [{"formula": "SrZn5", "space_group": "Pnma", "share_of_atoms": 0.6, "formation_energy_eV_per_atom": -0.26, "structure_is_from": "the Materials Project"}, {"formula": "SrZn2Al2", "space_group": "I4/mmm", "share_of_atoms": 0.25, "formation_energy_eV_per_atom": -0.329, "structure_is_by_analogy": true}, {"formula": "SrAg2", "space_group": "Imma", "share_of_atoms": 0.15, "formation_energy_eV_per_atom": -0.287, "structure_is_from": "the Materials Project"}], "energy_above_that_mixture_meV_per_atom": 91}, "notes_on_the_results": {"notes": ["No lower state came from starting with parallel spins."]}, "run_times": {"relaxation_and_ground_state": ["The learned potential PET-MAD, first guess at the structure, which DFT may not use (10 atoms): 13 s on 4 vCPUs (Intel Xeon).", "r²SCAN single point, 2 runs (10 atoms): 8 s (45 k-points, spin-polarised) and 8 s (160 k-points, light settings) on 4 vCPUs (AMD EPYC).", "r²SCAN single point, 3 runs (10 atoms): from 8 s (160 k-points, spin-polarised, light settings) to 10 s (480 k-points) on 16 vCPUs (AMD EPYC), summing to 28 s.", "r²SCAN relaxation (10 atoms, 180 k-points, 5 steps): 11 s on 16 vCPUs (AMD EPYC).", "r²SCAN single point with band energies (10 atoms, 240 k-points, bands at 315 k-points): 20 s on 16 vCPUs (AMD EPYC).", "Together these used 18 vCPU-minutes."]}}